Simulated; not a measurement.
{"formula": "C6H10N4O6", "space_group": "C2/c", "property": "band gap", "method": {"name": "HSE06, without phonons or spin–orbit coupling, but for the values that name the coupling", "program": "dft", "known_error": "In our tests on crystals of molecules or rare-gas atoms, HSE06's gap was 2 to 4.6 eV narrower than our G₀W₀'s and 3.8 narrower than one measured band gap, though 0.3 above one edge of absorption."}, "notes": ["The nitrate ion also absorbs light near 4.1 eV, by an excitation within the ion, which a band gap leaves out (in water at 303 nm: Holliman et al., 2017, Sci. Rep. 7, 11105).", "HSE06's band edges were sought on its k-mesh, at points where the ground state's bands lie at or near their edges, and where its own levels pointed to a narrower gap. So a place that symmetry doesn't fix is usually taken from those bands, and is only rough.", "Coordinates of k are in the reciprocal axes of the conventional cell."], "values": {"band_gap_eV": 5.11, "gap_type": "indirect", "valence_top_at": "zone-boundary point k = (1, 0, 0)", "conduction_bottom_at": "near k = (0.49, 0, 0.41)", "least_direct_gap_eV": 5.17, "least_direct_gap_at": "near k = (1, 0, −0.33)", "band_gap_with_spin_orbit_eV": 5.11}, "structure": {"cell": {"a": 15.716, "b": 9.587, "c": 7.029, "beta": 114.22}, "sites": [["C", "4e", 0, 0.0396, 0.25], ["C", "4e", 0, 0.3301, 0.25], ["C", "8f", 0.0666, 0.2557, 0.4114], ["C", "8f", 0.0683, 0.1112, 0.4133], ["H", "4e", 0, 0.443, 0.25], ["H", "4e", 0, 0.9267, 0.25], ["H", "8f", 0.1217, 0.0552, 0.54], ["H", "8f", 0.1198, 0.34, 0.7118], ["H", "8f", 0.1423, 0.4337, 0.5387], ["H", "8f", 0.2006, 0.2817, 0.6336], ["O", "8f", 0.1119, 0.388, 0.9427], ["O", "8f", 0.1732, 0.1825, 0.0343], ["O", "8f", 0.2091, 0.3497, 0.2627], ["N", "8f", 0.1367, 0.3322, 0.5829], ["N", "8f", 0.1652, 0.3045, 0.081]], "relaxed_in": "r²SCAN+rVV10", "starting_structure": "a measured one from the Crystallography Open Database"}, "ground_state": {"method": "r²SCAN+rVV10", "program": "dft", "energy_above_hull_meV_per_atom": 442, "band_gap_eV": 4.07, "magnetic_order": "none"}, "notes_on_the_results": {"notes": ["Spin–orbit coupling doesn't change the gap in r²SCAN on this structure, and so is taken not to change HSE06's."]}, "run_times": {"this_property": ["HSE06 single point with band energies (52 atoms, 12 k-points, bands at 6 k-points): 25 s on 16 vCPUs (AMD EPYC).", "r²SCAN single point, 2 runs (52 atoms): 6 s (24 k-points) and 14 s (80 k-points) on 16 vCPUs (AMD EPYC).", "r²SCAN single point with band energies, 3 runs (52 atoms, 24 k-points): from 9 s (bands at 17 k-points) to 18 s (bands at 72 k-points) on 16 vCPUs, summing to 41 s.", "r²SCAN+SOC single point with band energies (52 atoms, 24 k-points, with a search for the band edges over many further k-points): 28 s on 16 vCPUs (AMD EPYC).", "Together these used 30 vCPU-minutes.", "Of these, the runs added for a study of the band edges with spin–orbit coupling (methods run: r²SCAN, r²SCAN+SOC) used 24 vCPU-minutes.", "A calculation may also rest on runs that weren't added for it."]}}